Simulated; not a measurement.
{"title": "Electromigration: the electrons' wind on dissolved W as it jumps into a vacancy of Ru", "method": "Plane-wave PAW DFT, at 570 eV with a Fermi–Dirac smearing of 0.1 eV and no spin–orbit coupling, in a cell of 72 sites at the cold lattice. r²SCAN relaxed this named jump's ends, from shaken starts, and its path, by a nudged elastic band of five images, and searched its start and top for lower electronic states. Other routes through the crystal weren't searched here. On a spline through that band, and with no further relaxation, 9 images (half of them by symmetry) gave self-consistent Hamiltonians on 6×6×6 k-points, which the program projected on s, p and d orbitals on 2×2×2. The highest energy is that of a parabola through the top three. The wind is from our own script, and not from that program. It sets each Hamiltonian into the infinite crystal, solves for the scattered waves at the Fermi level (broadened by 0.06 eV) to all orders, fills them as a current would with one relaxation time for all, and sums their work on the atom and its yielding neighbours. Between images it interpolates the Hamiltonians by a cubic, and takes more points of that wherever the force peaks. PBEsol, RPBE and LAK take the same path, scaled to each one's own volume of the crystal, and start from the same spin state. This is a jump in the bulk, whereas atoms in a thin line mostly move along its boundaries and faces. LAK's energies aren't given.", "our tests": "From cells of 64 sites to ones of 108 or 125, r²SCAN's K changed by 1 to 11% for the own atoms of Al, Cu and Mo, by 9 µΩ·cm (over half of a value near zero) for Rh's, and by 40% for Ni in NiAl. From about 100 sites to twice as many, it changed by 7% for that jump and by 4% for one of Al in CuAl2. Twice as many images changed it by 2% or less for Mn in Cu and Nb in Al3Nb, by 3 and 12 µΩ·cm (17% and nearly all, of values near zero) for Ir in IrAl and Rh in RhSi, and by 6 to 48% for Co in Cu, Rh, Ir, W and Co2Si, whose electronic state seems to switch on the way. A band of 11 images changed it by at most 5% in five crooked jumps, and twice the broadening raised Mo's by 11%. On unrelaxed jumps in PBEsol, a rough second route through the program's own linear response gave the force at the top within about 15% in Cu and Al and 35% in Mo. The single relaxation time is untested, and matters most where electrons and holes nearly cancel.", "lab check": "This method missed its lab check. Against 14 firmly measured effective charges times resistivities, nearly all in noble or simple metals, the main method had the wrong sign in 1 (sodium, whose cold cell distorted), and erred by a factor of 1.7 on average, with a wrong sign counted as tenfold. Against 14 less certain ones it had the wrong sign in 4, and the factor was 3.3. In transition metals its sign was wrong in 3 of 4. Most measurements include the direct force, and laboratories differ severalfold. We found none for Ru, Mo, Rh, Ir, W or a compound.", "host": {"formula": "Ru", "structure": "hcp", "space group": "P6_3/mmc (194)", "a, b and c in r²SCAN, Å": [2.705, 2.705, 4.264]}, "jump": {"sites": "from the Ru site to another", "length, Å": 2.7, "in units of a, b and c": [1.0, 1.0, 0.0], "its path, in r²SCAN": "With its copies this jump leads only within layers."}, "result": {"about": "K is the current's work over the whole jump, divided by the jump's length, the charge e and the current density. It's negative where the atom is pushed along the electrons' flow, towards the anode, and K over the metal's resistivity is the wind's part of this jump's effective charge Z*. The field's direct force isn't in it. An element's measured Z* combines all the jumps that carry it through the crystal, and a solute's also has the flow of vacancies around it.", "the wind's coefficient K, in µΩ·cm, for a current along the jump": {"r²SCAN": 151, "PBEsol": 145, "RPBE": 152, "LAK": 160}, "K with the Fermi level 0.05 eV lower and higher, in r²SCAN": [151, 152], "direction": "As calculated, with the current along the jump, the wind pushes it against the electrons' flow in each method, and their range is 10% of their mean. K's real sign may be the opposite, since this method often had the wrong sign against the few, uncertain measurements in transition metals.", "the size of its mean force at 10 MA/cm², in r²SCAN, eV/µm": 0.15, "the highest energy over the start, with no current, eV": {"r²SCAN": 2.17, "PBEsol": 2.19, "RPBE": 2.0}, "rates": {"about": "The common logarithm of (kT/h) exp(−E/kT), per second, for this jump once the vacancy is there, with the highest energy as E. The prefactor is assumed, so it may be a power of ten or two off. In our tests, larger cells changed such barriers by up to 7%, or by up to about 2.5 powers of ten at 105 °C.", "105 °C": {"r²SCAN": -16.0, "PBEsol": -16.3, "RPBE": -13.8}, "400 °C": {"r²SCAN": -3.1, "PBEsol": -3.2, "RPBE": -1.8}}}, "along the path, in r²SCAN": {"the atom's progress along the jump at each image, Å": [0.06, 0.35, 0.68, 1.02, 1.36, 1.7, 2.04, 2.36, 2.65], "energy at each image, eV": [0.0, 0.31, 1.06, 1.83, 2.17, 1.83, 1.06, 0.31, 0.0], "K in each stretch between images, µΩ·cm": [200, 192, 137, 108, 108, 137, 193, 201], "its nearest atoms in r²SCAN, Å": {"at the start": ["2 Ru at 2.63", "2 Ru at 2.66", "1 Ru at 2.67", "2 Ru at 2.68", "1 Ru at 2.70", "1 Ru at 2.73", "1 Ru at 2.74", "1 Ru at 2.78"], "at the top": ["1 Ru at 2.40", "2 Ru at 2.46", "1 Ru at 2.51", "4 Ru at 2.86"]}, "the whole defect's resistivity, µΩ·cm per at.%": {"by our script, with Ziman's formula, along the jump": {"at the start": 8.27, "at the middle image": 12.2}, "at the start, as a mean over directions": {"by that formula": 8.13, "by the program's own solver, in r²SCAN": 7.83}}}, "series": ["The electrons' wind on dissolved W in conductors for wiring", "The electrons' wind on atoms that jump 2.70 Å into a vacancy of Ru"], "structures, in r²SCAN": {"crystal": {"primitive vectors, Å": [[2.7045, 0.0, 0.0], [-1.3523, 2.3422, 0.0], [0.0, 0.0, 4.2635]], "atoms, Å": ["Ru 0 1.5615 1.0659", "Ru 1.3523 0.7807 3.1976"], "supercell, in primitive vectors": [[2, 4, 0], [-4, -2, 0], [0, 0, 3]]}, "the jump's two sites, Å": [[0.0, 1.5615, 1.0659], [1.3523, 3.9036, 1.0659]], "the atom and its nearest at the start, from its first site": ["W 0.019 0.056 0", "Ru 0.022 1.59 2.142", "Ru 0.022 1.59 -2.142", "Ru 1.363 -0.774 -2.138", "Ru 1.362 -0.773 2.139", "Ru -1.347 2.352 0", "Ru -1.359 -0.788 -2.135", "Ru -1.359 -0.788 2.135", "Ru 2.718 0.004 0", "Ru -2.706 0.01 0", "Ru 1.343 -2.348 0", "Ru -1.35 -2.36 0", "Ru 2.667 1.579 -2.117", "Ru 2.667 1.578 2.118", "Ru -2.707 1.56 2.131", "Ru -2.707 1.56 -2.131", "Ru 0 -3.118 2.13", "Ru -0.001 -3.118 -2.131", "Ru -0.002 0.005 -4.253", "Ru -0.002 0.005 4.253"], "the atom and its nearest at the top, from its first site": ["W 0.792 1.101 -0.001", "Ru 2.875 -0.097 0", "Ru -0.029 1.58 -2.27", "Ru -0.03 1.579 2.269", "Ru -1.378 2.357 0", "Ru 1.339 -0.754 2.103", "Ru 2.673 1.56 -2.103", "Ru 1.34 -0.755 -2.103", "Ru 2.673 1.559 2.103", "Ru 1.346 -2.345 0", "Ru 4.056 2.35 0", "Ru -1.309 -0.776 -2.117", "Ru -1.31 -0.777 2.118", "Ru 1.37 3.862 -2.117", "Ru 1.37 3.862 2.118", "Ru -2.664 -0.016 0", "Ru 0.034 4.66 0", "Ru -1.357 -2.379 0", "Ru 2.735 4.708 0"]}, "run_times": ["r²SCAN relaxation of the perfect crystal (2 atoms): 9 s on 8 vCPUs (AMD EPYC).", "r²SCAN relaxations and nudged elastic band in the DFT code (71 atoms): 6,630 s on 16 vCPUs (Intel Xeon).", "r²SCAN single points along a jump, with their models in local orbitals, in the DFT code (71 atoms): 2,817 s on 16 vCPUs (Intel Xeon 6975P-C).", "PBEsol stresses of the perfect crystal, for its volume, in the DFT code (2 atoms): 14 s on 8 vCPUs (AMD EPYC).", "PBEsol single points along a jump, with their models in local orbitals, in the DFT code (71 atoms): 1,468 s on 16 vCPUs (AMD EPYC 9R45).", "RPBE stresses of the perfect crystal, for its volume, in the DFT code (2 atoms): 15 s on 8 vCPUs (AMD EPYC).", "RPBE single points along a jump, with their models in local orbitals, in the DFT code (71 atoms): 2,128 s on 16 vCPUs (AMD EPYC).", "LAK stresses of the perfect crystal, for its volume, in the DFT code (2 atoms): 19 s on 8 vCPUs (AMD EPYC).", "LAK single points along a jump, with their models in local orbitals, in the DFT code (71 atoms): 3,024 s on 16 vCPUs (Intel Xeon 6975P-C).", "r²SCAN residual resistivity in the DFT code (71 atoms): 733 s on 16 vCPUs (Intel Xeon 6975P-C)."]}